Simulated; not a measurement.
{"formula": "La7Sn3", "space_group": "C2/m", "property": "Bader charges", "method": {"name": "r²SCAN, with Bader's analysis of the density", "program": "our DFT code", "known_error": "In our tests on over 100 crystals, our DFT code's and VASP's mean charges of an element differed by 0.01 e in the median, and by about 0.3 e at most, in perchlorates, where our DFT code's match a calculation with all the electrons."}, "notes": ["Sites are numbered by element in the order of the structure's list, and are given only where an element's atoms differ by 0.05 e or more.", "A Bader charge is not an oxidation state: in a salt it's usually smaller, and in an alloy it also counts how the atoms share the space.", "Our own script averages the atoms' charges, and gives any maximum of the density on a bond between two like atoms of a non-metal or metalloid to those atoms.", "Electrons between the atoms, as in an electride, count as an atom's unless the density has a maximum there.", "The values leave out spin–orbit coupling."], "values": {"mean_charges_e": {"La": 0.78, "Sn": -1.82}, "charges_of_unlike_sites_e": {"La1": 0.62, "La2": 0.95, "La3": 0.79, "La4": 0.68, "Sn1": -1.86, "Sn2": -1.79}, "mean_basin_volumes_Å3": {"La": 28.7, "Sn": 41.1}}, "structure": {"cell": {"a": 18.793, "b": 5.035, "c": 7.132, "beta": 106.22}, "sites": [["La", "2a", 0, 0, 0], ["La", "4i", 0.201, 0, 0.6363], ["La", "4i", 0.3702, 0, 0.1616], ["La", "4i", 0.4161, 0, 0.7032], ["Sn", "2c", 0, 0, 0.5], ["Sn", "4i", 0.1855, 0, 0.1517]], "relaxed_in": "r²SCAN", "starting_structure": "a calculated one from the Alexandria database"}, "ground_state": {"method": "r²SCAN", "program": "our DFT code", "energy_above_hull_meV_per_atom": 35, "magnetic_order": "none"}, "run_times": {"this_property": ["Our DFT code, r²SCAN single point with Bader charges (10 atoms, 288 k-points): 19 s on 16 vCPUs (AMD EPYC)."]}}